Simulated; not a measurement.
{"material": "amorphous SiO₂/largely crystalline HfO₂ with an oxide layer of 75% Eu and 25% La", "family": "dipole layers between amorphous silica and largely crystalline hafnia", "design": {"dopant": "Eu", "codopant": "La", "share": 25}, "added_cations_1e14_per_cm2": {"Eu": 5.44, "La": 1.81}, "method": "Learned potentials made this structure. NEP89 quenched the two films, and PET-MAD relaxed them, and then, with every mass set to 25 u, melted the middle of the stack at 5000 K, held it at 3200 K for 4.5 ps, cooled it to 1400 K in 9 ps and then to 100 K, and relaxed it. r²SCAN in VASP at 420 eV (PAW, Γ point, dipole correction) then relaxed it for up to 12 steps, towards 0.12 eV/Å. Atoms tagged 0 stayed where the potentials put them, and those tagged 2 moved as one body. A threshold shift is the vacuum step of a blank, which is the same stack with a layer of HfO₂, less this stack's. The learned potential is poor for open 4f shells, so it melted Y in place of Eu, and only the DFT relaxation tells the two apart. There Eu is trivalent, with its 4f electrons held in the core, so their levels are left out of the gap. Our DFT code has no PAW file of Eu, Gd or Yb with 4f in the core, so VASP calculated these cells. The undoped ones are our DFT code's.", "check_against_measurements": "This method missed its check: for six elements, differences between mean shifts were 0.32 V off, where 0.25 was allowed and predicting no change gives 0.44. That supports a large change's direction, and not its size. The other quantities are unchecked. No measured shift was compared for Eu.", "limits": "There is no silicon channel, gate metal or fixed charge, and the layer was put at the interface by hand. The potentials have no explicit long-range electrostatics. PET-MAD's energies favour large dipoles more than r²SCAN's do, so it probably exaggerates differences between layers. The slab's free faces can set its gap. The melt's height is fixed by an assumed volume for each oxide, which the added thickness mostly repeats.", "note": "This is one small glass. Its step scatters from glass to glass by 0.6 to 1.2 V, depending on the layer, so only the mean of many is a prediction. A state's shares are of its weight inside VASP's PAW spheres, and another division would give other shares.", "zero_of_the_shifts": "The blank only adds HfO₂ to HfO₂, which should shift nothing, yet its vacuum step lies 0.26 ± 0.05 V from that of the stack with no layer, for an unknown cause. So the zero of these shifts is unsure by about that much, and those from the blank were mostly more negative than the measured ones.", "threshold_shift_of_all_cells_V": {"mean": -0.453, "standard_error": 0.068, "cells": 128, "mean_from_the_stack_with_no_layer": -0.188}, "r2SCAN": {"vacuum_step_hafnia_less_silica_eV": -1.157, "slab_gap_eV": 4.128, "highest_filled_state_shares": {"O": 0.95, "Si": 0.0, "Hf": 0.0, "La": 0.02, "Eu": 0.03}, "lowest_empty_state_shares": {"O": 0.14, "Si": 0.0, "Hf": 0.83, "La": 0.03, "Eu": 0.01}, "threshold_shift_V": -0.665, "largest_force_left_eV_per_angstrom": 0.115, "dopants": {"Eu": {"effective_coordination_number": 5.75, "oxygen_bond_angstrom": 2.329, "share_of_its_oxygens_on_Si": 0.37, "share_of_its_oxygens_on_Hf": 0.63}, "La": {"effective_coordination_number": 5.49, "oxygen_bond_angstrom": 2.409, "share_of_its_oxygens_on_Si": 0.58, "share_of_its_oxygens_on_Hf": 0.33}}, "Si_O_Si_bridges": 42, "oxygens_on_one_Si": 12, "O_O_bonds": 0}, "structure_from_the_learned_potentials": {"cell_angstrom": [10.5, 10.5, 29.0], "elements": "O O Si O O O O O O Si Si Si Si O O Si O Si O O O Si Si O O Si O O Si O O O O Si O Si Si O O Si O O O O O O O O Si O O O Si O O O O Si Si Si Si O Si Si O O O O O Si O O Hf O O Hf O Hf Hf O O O Hf Hf O O Hf O Hf O Hf O O O Hf O Hf O O O O O Hf O O O O O O O O O O O O O O O O Hf O O Hf Hf O O O Hf O O Hf Hf O O O Hf O O Hf Hf O Hf Hf Hf O La O Eu O O Eu Eu Eu O O O Eu O O O O O La Eu", "tags": "11001001010010001110111011101010100111100110100101100101011000010011101021212121212121112222221211111221222211121111211111121122221122221221212211111111111111111111", "positions_angstrom": [[10.122, 2.669, 10.232], [4.429, 8.794, 9.846], [0.344, 5.976, 6.17], [9.718, 9.804, 5.359], [4.132, 3.11, 10.514], [4.152, 6.838, 7.857], [7.251, 0.693, 5.243], [9.53, 5.991, 11.385], [0.529, 8.757, 7.477], [8.191, 9.33, 10.432], [0.458, 9.596, 8.849], [3.5, 6.407, 6.43], [5.416, 6.0, 11.502], [6.832, 5.11, 6.72], [0.654, 3.058, 7.902], [5.507, 4.121, 6.588], [7.059, 10.26, 9.712], [1.68, 8.041, 11.278], [8.008, 5.404, 9.181], [6.113, 8.684, 7.863], [2.04, 1.88, 10.063], [5.329, 3.817, 9.72], [8.175, 6.334, 10.482], [4.323, 5.068, 5.973], [4.305, 1.003, 14.656], [4.625, 1.024, 13.014], [4.927, 5.028, 12.667], [5.189, 3.599, 8.097], [0.674, 2.094, 9.204], [5.562, 2.706, 5.716], [7.048, 6.09, 11.63], [8.28, 10.356, 7.446], [8.068, 9.363, 11.997], [6.818, 10.139, 8.129], [4.544, 0.043, 5.327], [2.793, 2.651, 11.249], [5.444, 1.087, 15.92], [5.002, 10.106, 12.316], [1.44, 8.703, 9.812], [5.759, 1.071, 5.88], [3.595, 9.379, 7.477], [4.96, 7.499, 11.946], [6.652, 3.255, 10.528], [9.48, 6.137, 7.1], [1.924, 3.746, 12.041], [8.721, 3.647, 7.45], [3.735, 7.748, 5.468], [3.184, 1.592, 12.487], [0.486, 8.895, 5.843], [8.385, 1.673, 11.967], [8.022, 7.799, 9.889], [1.92, 6.02, 6.648], [4.563, 8.34, 8.281], [7.771, 3.809, 13.02], [1.916, 9.595, 5.398], [5.161, 5.43, 10.014], [0.292, 7.362, 5.274], [4.315, 8.9, 11.458], [10.02, 6.793, 12.822], [8.717, 0.44, 5.975], [3.476, 9.358, 5.849], [0.119, 4.393, 5.691], [10.071, 3.192, 6.686], [7.131, 2.655, 12.006], [9.642, 1.796, 5.973], [0.574, 0.648, 8.473], [2.777, 9.06, 11.944], [5.819, 2.027, 12.735], [9.736, 8.437, 16.888], [8.234, 5.179, 7.587], [9.667, 9.699, 9.869], [5.866, 0.78, 7.476], [6.605, 5.878, 22.23], [1.149, 5.12, 17.918], [4.857, 6.992, 21.939], [6.58, 6.725, 18.081], [6.604, 4.505, 23.702], [4.814, 4.45, 19.617], [1.358, 3.214, 23.33], [6.66, 5.603, 19.942], [3.107, 4.506, 23.701], [8.433, 0.294, 17.893], [8.357, 8.465, 23.326], [4.937, 8.303, 15.811], [1.359, 9.72, 21.744], [0.297, 2.801, 16.316], [8.586, 4.392, 19.46], [8.448, 3.19, 17.94], [3.105, 5.878, 22.228], [3.106, 9.755, 23.702], [10.106, 0.632, 22.226], [10.106, 4.508, 23.703], [3.107, 2.064, 23.757], [6.607, 7.314, 23.755], [10.333, 6.98, 18.357], [1.358, 4.469, 21.747], [0.466, 4.92, 15.74], [1.021, 6.853, 16.232], [3.07, 5.664, 20.005], [0.461, 5.679, 13.567], [6.947, 7.496, 16.112], [8.355, 4.47, 21.748], [8.357, 3.214, 23.33], [4.87, 7.846, 17.724], [10.107, 2.066, 23.754], [3.106, 7.314, 23.753], [4.857, 1.743, 21.94], [10.107, 7.317, 23.754], [6.519, 0.343, 20.075], [9.965, 8.482, 19.64], [8.782, 7.215, 13.716], [8.355, 9.719, 21.742], [10.202, 5.716, 20.057], [10.136, 0.443, 20.078], [10.329, 3.196, 19.749], [3.042, 0.325, 20.038], [8.356, 6.994, 21.939], [5.006, 5.33, 17.842], [5.913, 2.857, 19.492], [8.04, 9.41, 16.481], [1.717, 7.997, 18.558], [1.11, 0.035, 17.76], [1.301, 9.697, 19.613], [6.606, 0.629, 22.23], [4.53, 6.642, 14.884], [7.373, 8.498, 18.54], [10.106, 9.758, 23.696], [1.358, 8.465, 23.326], [4.856, 9.716, 21.745], [1.358, 1.746, 21.94], [8.299, 9.817, 19.664], [1.554, 4.21, 19.697], [4.857, 4.467, 21.745], [6.607, 2.064, 23.756], [6.607, 9.756, 23.701], [4.857, 8.462, 23.329], [0.334, 8.131, 12.272], [8.356, 1.745, 21.939], [3.106, 0.629, 22.231], [1.135, 9.118, 16.292], [1.356, 6.994, 21.938], [4.794, 1.25, 19.336], [10.106, 5.88, 22.231], [4.857, 3.213, 23.328], [10.41, 2.263, 13.716], [7.071, 5.768, 14.252], [4.687, 1.089, 17.362], [2.858, 5.51, 13.28], [2.24, 6.569, 11.436], [6.086, 10.055, 15.802], [10.024, 3.616, 12.078], [3.034, 6.559, 17.511], [1.731, 1.986, 14.771], [2.193, 4.212, 14.988], [3.026, 8.636, 16.102], [8.545, 5.948, 18.073], [8.584, 2.59, 15.35], [1.072, 10.343, 14.791], [8.716, 0.206, 15.162], [9.01, 4.732, 15.34], [3.229, 3.062, 19.414], [6.473, 2.255, 15.654], [9.679, 10.464, 13.049], [10.087, 1.753, 18.164]]}, "structure_after_r2SCAN": {"cell_angstrom": [10.5, 10.5, 29.0], "elements": "O O Si O O O O O O Si Si Si Si O O Si O Si O O O Si Si O O Si O O Si O O O O Si O Si Si O O Si O O O O O O O O Si O O O Si O O O O Si Si Si Si O Si Si O O O O O Si O O Hf O O Hf O Hf Hf O O O Hf Hf O O Hf O Hf O Hf O O O Hf O Hf O O O O O Hf O O O O O O O O O O O O O O O O Hf O O Hf Hf O O O Hf O O Hf Hf O O O Hf O O Hf Hf O Hf Hf Hf O La O Eu O O Eu Eu Eu O O O Eu O O O O O La Eu", "tags": "11001001010010001110111011101010100111100110100101100101011000010011101021212121212121112222221211111221222211121111211111121122221122221221212211111111111111111111", "positions_angstrom": [[10.09, 2.574, 10.202], [4.441, 8.762, 9.845], [0.344, 5.976, 6.17], [9.718, 9.804, 5.359], [4.17, 3.111, 10.496], [4.152, 6.838, 7.857], [7.251, 0.693, 5.243], [9.542, 6.075, 11.282], [0.529, 8.757, 7.477], [8.172, 9.311, 10.4], [0.458, 9.596, 8.849], [3.5, 6.407, 6.43], [5.455, 6.003, 11.504], [6.832, 5.11, 6.72], [0.654, 3.058, 7.902], [5.507, 4.121, 6.588], [7.053, 10.277, 9.711], [1.736, 8.027, 11.233], [7.999, 5.39, 9.171], [6.113, 8.684, 7.863], [2.067, 1.907, 9.994], [5.357, 3.822, 9.705], [8.173, 6.382, 10.416], [4.323, 5.068, 5.973], [4.269, 0.96, 14.552], [4.616, 1.017, 12.928], [5.013, 5.052, 12.705], [5.189, 3.599, 8.097], [0.68, 2.083, 9.18], [5.562, 2.706, 5.716], [7.084, 6.126, 11.594], [8.28, 10.356, 7.446], [8.063, 9.239, 11.962], [6.818, 10.139, 8.129], [4.544, 0.043, 5.327], [2.818, 2.654, 11.191], [5.395, 1.032, 15.815], [5.048, 10.108, 12.255], [1.472, 8.747, 9.804], [5.759, 1.071, 5.88], [3.595, 9.379, 7.477], [4.988, 7.494, 11.973], [6.691, 3.247, 10.472], [9.48, 6.137, 7.1], [1.962, 3.751, 11.98], [8.721, 3.647, 7.45], [3.735, 7.748, 5.468], [3.174, 1.55, 12.386], [0.486, 8.895, 5.843], [8.306, 1.567, 11.966], [7.988, 7.817, 9.763], [1.92, 6.02, 6.648], [4.563, 8.34, 8.281], [7.783, 3.762, 12.954], [1.916, 9.595, 5.398], [5.18, 5.432, 10.022], [0.292, 7.362, 5.274], [4.349, 8.885, 11.45], [10.039, 6.791, 12.742], [8.717, 0.44, 5.975], [3.476, 9.358, 5.849], [0.119, 4.393, 5.691], [10.071, 3.192, 6.686], [7.118, 2.62, 11.942], [9.642, 1.796, 5.973], [0.574, 0.648, 8.473], [2.815, 9.032, 11.949], [5.767, 2.066, 12.653], [9.679, 8.268, 16.69], [8.234, 5.179, 7.587], [9.672, 9.684, 9.884], [5.866, 0.78, 7.476], [6.484, 5.762, 21.99], [0.965, 5.154, 17.674], [4.735, 6.875, 21.698], [6.485, 6.618, 17.928], [6.482, 4.389, 23.462], [4.67, 4.343, 19.385], [1.236, 3.098, 23.09], [6.522, 5.509, 19.748], [2.986, 4.389, 23.46], [8.328, 0.152, 17.668], [8.235, 8.348, 23.085], [4.855, 8.317, 15.74], [1.237, 9.603, 21.503], [0.24, 2.786, 16.137], [8.458, 4.292, 19.249], [8.282, 3.105, 17.754], [2.984, 5.762, 21.987], [2.984, 9.639, 23.462], [9.985, 0.515, 21.986], [9.985, 4.391, 23.462], [2.985, 1.948, 23.516], [6.485, 7.198, 23.514], [10.173, 6.938, 18.24], [1.236, 4.353, 21.506], [0.436, 4.885, 15.584], [1.151, 6.831, 15.749], [2.957, 5.576, 19.794], [0.416, 5.582, 13.404], [6.833, 7.441, 15.937], [8.233, 4.353, 21.507], [8.235, 3.098, 23.089], [4.823, 7.778, 17.613], [9.985, 1.95, 23.514], [2.984, 7.198, 23.512], [4.735, 1.627, 21.699], [9.985, 7.201, 23.513], [6.415, 0.235, 19.85], [9.867, 8.416, 19.488], [8.848, 7.225, 13.692], [8.233, 9.603, 21.502], [10.077, 5.637, 19.863], [10.025, 0.347, 19.868], [10.22, 3.157, 19.513], [2.916, 0.236, 19.823], [8.234, 6.878, 21.698], [4.966, 5.208, 17.622], [5.761, 2.756, 19.333], [8.008, 9.285, 16.257], [1.552, 7.897, 18.298], [0.98, -0.084, 17.547], [1.191, 9.6, 19.376], [6.484, 0.512, 21.989], [4.205, 6.647, 14.964], [7.344, 8.349, 18.372], [9.984, 9.641, 23.455], [1.236, 8.348, 23.086], [4.734, 9.6, 21.504], [1.236, 1.63, 21.699], [8.19, 9.728, 19.447], [1.418, 4.192, 19.456], [4.736, 4.351, 21.504], [6.486, 1.948, 23.515], [6.485, 9.639, 23.46], [4.735, 8.346, 23.088], [0.405, 8.101, 12.239], [8.234, 1.629, 21.698], [2.984, 0.512, 21.99], [1.086, 8.978, 16.082], [1.234, 6.878, 21.697], [4.696, 1.13, 19.184], [9.984, 5.763, 21.99], [4.736, 3.097, 23.088], [10.47, 2.178, 13.554], [7.149, 5.756, 14.184], [4.593, 1.021, 17.223], [2.88, 5.574, 13.299], [2.298, 6.555, 11.316], [6.058, 10.014, 15.701], [10.078, 3.662, 12.005], [2.985, 6.443, 17.181], [1.781, 1.886, 14.725], [2.187, 4.179, 14.943], [3.028, 8.83, 16.093], [8.425, 5.846, 17.887], [8.525, 2.503, 15.068], [1.033, 10.224, 14.603], [8.705, 0.074, 14.974], [8.984, 4.699, 15.186], [3.046, 3.028, 19.138], [6.41, 2.198, 15.531], [9.75, 10.414, 12.881], [9.977, 1.659, 17.931]]}, "run_times": ["melt and quench of 2 cells with the learned potential PET-MAD, 64 runs (164 atoms): 1,841 to 7,386 s each on 4 vCPUs (AMD EPYC, Intel Xeon).", "r²SCAN relaxation in VASP, 128 runs (164 atoms): 1,684 to 7,032 s each on 16 vCPUs (AMD EPYC, Intel Xeon).", "HSE06 single point in VASP, 4 runs (164 atoms): 1,469 to 5,395 s each on 16 vCPUs (AMD EPYC, Intel Xeon)."]}